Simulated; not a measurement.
{"formula": "YMg14Si", "space_group": "Amm2", "property": "optical response and colour of a metal", "method": {"name": "r²SCAN", "program": "dft", "known_error": "In our tests on 21 metals, its reflectance near 633 nm missed the measured one by 4 percentage points in the median, but by 19 to 28 in copper, TiN and AuAl₂, and in an earlier test by 38 in VN."}, "notes": ["The spectrum is that of independent particles, without local fields or spin–orbit coupling. The free electrons' damping isn't calculated, but taken as 0.1 eV. The transitions between bands are smeared by 0.1 eV, and their lifetimes, which would smooth peaks and dips, are left out.", "A reflectance is a flat surface's at normal incidence, and the colour is that of its mirror reflection in daylight. They and ε are means over polarisations. The film is free-standing and has that mean ε, and the sunlight is AM1.5G. The sphere is far smaller than the wavelength, and a value for a range is a mean over photon energy.", "The lowest plasmon is taken as the first energy at which ε₁ rises through zero with an ε₂ under 2, or under 5 if that zero is sharp. The strongest peak of energy loss can lie far higher. Over 8 eV ε₁ often grazes zero, so the plasmon can be many eV wide, and another zero could have counted. Its energy hasn't been tested against measurement."], "caution": "The crystal's structure or ground state is in some doubt; see the notes after the results.", "values": {"unscreened_plasma_energy_of_free_electrons_eV": 4.12, "least_unscreened_plasma_energy_over_polarisations_eV": 3.53, "polarisation_of_plasmon_and_onset": "along c", "lowest_plasmon_eV": 11.64, "interband_onset_eV": null, "reflectance_percent": {"450 nm": 81, "550 nm": 81, "633 nm": 80, "650 nm": 81}, "permittivity_at_633_nm": {"ε1": -24, "ε2": 18}, "interband_ε2": {"0.5 eV": 181, "0.75 eV": 105, "1 eV": 68, "1.25 eV": 44, "1.5 eV": 30, "2 eV": 17, "3 eV": 5.7, "5 eV": 1.5}, "plasmonic_quality_−ε1/ε2_at_633_nm": 1.4, "colour_CIELAB": {"L*": 92, "a*": -1, "b*": 0, "C*": 1}, "sunlight_absorbed_by_an_opaque_piece_percent": 18, "daylight_through_a_10_nm_film_percent": 21, "width_of_hyperbolic_range_eV": 0.0, "absorption_of_a_small_sphere_in_water_um2_per_um3": {"400 to 700 nm": 9.3, "700 to 1350 nm": 2.1}, "mean_interband_ε2_from_800_to_2500_nm": 78}, "structure": {"cell": {"a": 10.306, "b": 6.15, "c": 11.345}, "sites": [["Y", "2a", 0, 0, 0], ["Mg", "2b", 0.5, 0, 0.0116], ["Mg", "2b", 0.5, 0, 0.5083], ["Mg", "4c", 0.2288, 0, 0.359], ["Mg", "4c", 0.2587, 0, 0.8471], ["Mg", "4d", 0, 0.2426, 0.7484], ["Mg", "4e", 0.5, 0.2448, 0.2613], ["Mg", "8f", 0.2529, 0.2497, 0.1013], ["Si", "2a", 0, 0, 0.5245]], "relaxed_in": "r²SCAN", "starting_structure": "a calculated one from the Alexandria database"}, "ground_state": {"method": "r²SCAN", "program": "dft", "energy_above_hull_meV_per_atom": 110, "magnetic_order": "none"}, "notes_on_the_results": {"notes": ["The free electrons' plasma energy is 4.12 eV (3.5 along a, 4.3 along b and 4.5 along c). The plasmon is given for light polarised along c, where the crystal conducts best. With the transitions between bands, the lowest plasmon lies at 11.64 eV, where that polarisation's ε₁ rises through zero and ε₂, with the free electrons' part, is 0.12.", "For light polarised along c, the ε₂ of the transitions between bands is already over 1 at 0.3 eV, the lowest energy that is looked at, so no onset is given. A clear window, in which it stays under 1 just above the plasmon, is looked for only where the plasmon lies under 5 eV.", "At 633 nm, depending on the polarisation, it reflects 84% along a, 78% along b and 78% along c, a contrast of 5 points by the unrounded values.", "The absorption of a small sphere of it in water has no strong, clear peak between 0.5 and 5 eV, but rises to 288 μm² per μm³ by 5 eV. The sphere's plasmon needs ε₁ near −3.5 and a small ε₂.", "The remaining notes are on the crystal's structure and ground state.", "Learned potentials relaxed some other structures of this formula and put them higher, and DFT didn't calculate them, so one may still be lower."]}, "run_times": {"this_property": ["r²SCAN single point with independent-particle optics (16 atoms, 180 k-points, 90-point k-mesh for the optics, 188 bands, k·p interpolation between the k-points): 98 s on 16 vCPUs (Intel Xeon)."]}}